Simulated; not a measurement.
{"formula": "MnV2Se4S2", "space_group": "R3m", "property": "Bader charges", "method": {"name": "r²SCAN+rVV10, with Bader's analysis of the density", "program": "our DFT code", "known_error": "In our tests on over 100 crystals, our DFT code's and VASP's mean charges of an element differed by 0.01 e in the median, and by about 0.3 e at most, in perchlorates, where our DFT code's match a calculation with all the electrons."}, "notes": ["A Bader charge is not an oxidation state: in a salt it's usually smaller, and in an alloy it also counts how the atoms share the space.", "Our own script averages the atoms' charges, and gives any maximum of the density on a bond between two like atoms of a non-metal or metalloid to those atoms.", "Electrons between the atoms, as in an electride, count as an atom's unless the density has a maximum there.", "The remaining notes are on the crystal's structure and ground state.", "Without a U, r²SCAN+rVV10 can turn an insulating sulfide or selenide with moments into a metal, as r²SCAN did GaV₄S₈ in our tests, though most such metals had no gap in HSE06 either.", "r²SCAN+rVV10 can give a metal moments that are too large, or that the real one lacks, and can choose the wrong order."], "caution": "The crystal's structure or ground state is in some doubt; see the notes after the results.", "structure": {"cell": {"a": 3.332, "c": 55.571}, "sites": [["Mn", "3a", 0, 0, 0], ["V", "3a", 0, 0, 0.2239], ["V", "3a", 0, 0, 0.775], ["Se", "3a", 0, 0, 0.08], ["Se", "3a", 0, 0, 0.1369], ["Se", "3a", 0, 0, 0.8621], ["Se", "3a", 0, 0, 0.919], ["S", "3a", 0, 0, 0.3082], ["S", "3a", 0, 0, 0.3585]], "relaxed_in": "r²SCAN+rVV10", "starting_structure": "a calculated one from the Alexandria database"}, "values": {"mean_charges_e": {"Mn": 1.26, "V": 1.36, "Se": -0.67, "S": -0.64}, "mean_basin_volumes_Å3": {"Mn": 9.7, "V": 9.9, "Se": 25.7, "S": 23.0}}, "ground_state": {"method": "r²SCAN+rVV10", "program": "our DFT code", "energy_above_hull_meV_per_atom": 134, "magnetic_order": "ferrimagnetic", "kind_of_order_is_decided_in_this_method": false}, "notes_on_the_results": {"notes": ["The remaining notes are on the crystal's structure and ground state.", "The crystal's relaxation began in space group P3m1 with 9 atoms in the primitive cell, and didn't keep that symmetry.", "The magnetic order is undecided, since the lowest states are too close to rank with confidence."]}, "run_times": {"this_property": ["Our DFT code, r²SCAN+rVV10 single point with Bader charges (36 atoms, 256 k-points, spin-polarised): 30 min on 16 vCPUs (AMD EPYC)."]}}